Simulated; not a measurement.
{"formula": "Mg3[BPO4(OH)3]2·6H2O", "space_group": "P-1", "property": "Seebeck coefficient against doping and temperature", "of": {"carriers": "electrons"}, "method": {"name": "Boltzmann equation at a constant relaxation time, on r²SCAN's bands with spin–orbit coupling and without rVV10", "program": "The DFT code and BoltzTraP2 26.3.1", "known_error": "In our only tests with gaps over 1 eV in r²SCAN, on three oxides and TiCoSb, whose gaps reach 2.2 eV, it fell short of all 14 measured coefficients, typically by a third. Our checks add no k-points between the lines that a note describes, so a value can occasionally be off by several times what they show, above all where many bands cross near an edge, as in a supercell."}, "notes": ["Each mass is that of one parabolic band with as many electrons and the same conductivity or Seebeck coefficient.", "The values without an axis are for grains of all orientations side by side. In so low a symmetry the axes are the conductivity's principal ones, which are found anew at each doping and temperature.", "While one sign of carrier conducts, the coefficient depends on how the relaxation time changes with energy, and not on its length. The second set of values has scattering in proportion to the density of states, which in doped crystals missed measurements by more, nearly always falling short, and sometimes had the wrong sign.", "The highest power factor is sought among the dopings of 10¹⁷ to 10²¹ per cm³ that give the coefficient the carriers' own sign, and leave the Fermi level within 0.5 eV of the gap.", "Doping only moves the Fermi level in the static crystal's bands, which is crude at 10²¹ per cm³. Phonon drag and polarons are left out, and whether the crystal can be so doped or so heated isn't calculated.", "The remaining notes are on the crystal's structure and ground state.", "The gap in r²SCAN+rVV10 is typically 20 to 30% too narrow, by our tests."], "caution": "Some of these results are doubtful; see the notes after them.", "values": {"net_doping_per_cm3": [1e+18, 1e+19, 1e+20, 1e+21], "seebeck_coefficient_microvolt_per_K": {"300 K": [-409, -218, -71, null], "600 K": [-500, -304, -128, null], "900 K": [-552, -355, -170, null]}, "seebeck_coefficient_with_scattering_by_density_of_states_microvolt_per_K": {"300 K": [-365, -177, -47, null], "600 K": [-453, -258, -92, null], "900 K": [-503, -307, -127, null]}, "seebeck_coefficient_by_axis_microvolt_per_K": {"best conducting": {"300 K": [-410, -218, -72, null], "600 K": [-501, -305, -130, null], "900 K": [-555, -358, -173, null]}, "second": {"300 K": [-409, -218, -72, null], "600 K": [-500, -304, -129, null], "900 K": [-553, -356, -172, null]}, "third": {"300 K": [-409, -218, -71, null], "600 K": [-498, -302, -126, null], "900 K": [-548, -351, -164, null]}}, "conductivity_over_relaxation_time_1e18_per_ohm_m_s": {"300 K": [0.053, 0.53, 5.1, null], "600 K": [0.052, 0.52, 5.0, null], "900 K": [0.05, 0.5, 4.9, null]}, "conductivity_over_relaxation_time_by_axis_1e18_per_ohm_m_s": {"best conducting": {"300 K": [0.055, 0.55, 5.3, null], "600 K": [0.054, 0.54, 5.3, null], "900 K": [0.053, 0.53, 5.2, null]}, "second": {"300 K": [0.053, 0.53, 5.1, null], "600 K": [0.052, 0.52, 5.1, null], "900 K": [0.051, 0.51, 5.0, null]}, "third": {"300 K": [0.051, 0.51, 4.9, null], "600 K": [0.05, 0.49, 4.8, null], "900 K": [0.048, 0.47, 4.6, null]}}, "fermi_level_above_the_conduction_band_bottom_eV": {"300 K": [-0.06, 0.01, 0.14, null], "600 K": [-0.17, -0.05, 0.13, null], "900 K": [-0.3, -0.12, 0.1, null]}, "conductivity_mass_in_electron_masses": {"300 K": [0.53, 0.53, 0.55, null], "600 K": [0.54, 0.54, 0.56, null], "900 K": [0.56, 0.56, 0.57, null]}, "seebeck_mass_in_electron_masses": {"300 K": [0.52, 0.52, 0.53, null], "600 K": [0.52, 0.53, 0.53, null], "900 K": [0.53, 0.53, 0.53, null]}, "highest_power_factor_over_relaxation_time_1e10_W_per_m_K2_s": {"300 K": 3.0, "600 K": 8.3, "900 K": 14}, "doping_at_that_power_factor_per_cm3": {"300 K": 3e+19, "600 K": 9e+19, "900 K": 1e+20}, "seebeck_coefficient_at_that_power_factor_microvolt_per_K": {"300 K": -129, "600 K": -136, "900 K": -142}, "gap_of_these_bands_eV": 5.96}, "structure": {"cell": {"a": 6.25, "b": 6.286, "c": 9.689, "alpha": 83.33, "beta": 83.95, "gamma": 73.34}, "sites": [["Mg", "1a", 0, 0, 0], ["Mg", "2i", 0.3196, 0.3357, 0.3336], ["H", "2i", 0.1368, 0.3416, 0.8465], ["H", "2i", 0.1468, 0.1548, 0.5682], ["H", "2i", 0.158, 0.3869, 0.5998], ["H", "2i", 0.2962, 0.6878, 0.1228], ["H", "2i", 0.3156, 0.6751, 0.4642], ["H", "2i", 0.3464, 0.1352, 0.8546], ["H", "2i", 0.3224, 0.3378, 0.0502], ["H", "2i", 0.4435, 0.6669, 0.8967], ["H", "2i", 0.5161, 0.9065, 0.3655], ["B", "2i", 0.236, 0.8739, 0.2873], ["P", "2i", 0.1367, 0.7551, 0.7218], ["O", "2i", 0.0114, 0.0132, 0.3391], ["O", "2i", 0.0131, 0.5788, 0.7115], ["O", "2i", 0.1716, 0.7678, 0.8741], ["O", "2i", 0.2146, 0.216, 0.9099], ["O", "2i", 0.2298, 0.8441, 0.1405], ["O", "2i", 0.2382, 0.26, 0.5448], ["O", "2i", 0.2806, 0.6612, 0.3692], ["O", "2i", 0.3551, 0.7116, 0.631], ["O", "2i", 0.4025, -0.0058, 0.3035], ["O", "2i", 0.3914, 0.3947, 0.1187]], "relaxed_in": "r²SCAN+rVV10", "starting_structure": "a measured one from the Crystallography Open Database"}, "ground_state": {"method": "r²SCAN+rVV10", "program": "dft", "energy_above_hull_meV_per_atom": 0, "magnetic_order": "none"}, "notes_on_the_results": {"notes": ["The bands have a gap of 5.96 eV, against a gap of 5.96 eV without spin–orbit coupling.", "Within 0.3 eV of their bottom, the conduction bands have minima at Γ (one valley).", "The sums count the calculated bands' states within 1.2 eV of the band edges, with BoltzTraP2's limit on the Fermi function's argument (fd._FD_XMAX) set to 60. For the second set, our script finds the mean squared velocity at each energy in bins of 0.005 meV, on up to eight randomly shifted k-meshes.", "BoltzTraP2 interpolated the bands from 590 k-points that symmetry leaves distinct, and misses further points near the edges by about 1 meV. The crystal's lattice planes lie up to 9.6 Å apart, so each k-point near a band edge was put on a line of 12 across the zone, at right angles to those planes. As a check, the sums were repeated with lines of half as many, and with a Fourier series that is smoother from one line to the next, each time with other random shifts. That changes the given tables of Seebeck coefficients and conductivities by 1% or less, with a coefficient's size taken as at least 86 μV/K and at most 500.", "A null Seebeck coefficient at one doping is where the Fermi level would lie over 0.5 eV beyond the gap, which wasn't calculated."]}, "run_times": {"this_property": ["r²SCAN single point, 2 runs (45 atoms): 8 s (32 k-points) and 20 s (108 k-points) on 16 vCPUs (AMD EPYC).", "r²SCAN single point with band energies, 3 runs (45 atoms, 32 k-points): from 10 s (bands at 15 k-points) to 25 s (bands at 134 k-points) on 16 vCPUs (AMD EPYC), summing to 48 s.", "r²SCAN+SOC single point with band energies, 3 runs (45 atoms, 32 k-points): from 72 s (bands at 32 k-points) to 1.8 min (bands at 111 k-points) on 16 vCPUs (Intel Xeon), summing to 4.5 min.", "r²SCAN+SOC single point with band energies, 2 runs (45 atoms, 32 k-points, bands at 219 k-points): 2.5 min each on 16 vCPUs (Intel Xeon).", "BoltzTraP2, band interpolation and Boltzmann transport, 3 runs (45 atoms, 14 bands): from 23 s to 33 s (both of those: 590 irreducible k-points) on 4 vCPUs (AMD EPYC), summing to 82 s.", "BoltzTraP2, band interpolation and search for valleys (45 atoms, 14 bands, 158 irreducible k-points): 4 s on 4 vCPUs (Intel Xeon).", "Together these used 3.0 vCPU-hours."]}}